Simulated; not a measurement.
{"formula": "AgGa2AsSe2", "space_group": "I-4m2", "property": "point defect", "of": {"defect": "Si on Ga's site"}, "method": {"name": "r²SCAN+rVV10 supercell at one k-point, searched from several starting structures in PBEsol, corrected for its size, and set against HSE06's band edges", "program": "VASP 6.6.1, with our DFT code for the band edges and the permittivity, and pydefect 0.10.1 for the correction", "known_error": "Twenty donors' levels were 0.15 eV from measured ones on average, but the seven deeper than 0.1 eV were 0.4 off and the worst 1.4; formation energies were 0.5 eV off for Schottky and Frenkel pairs, nearly all in halides, and a like calculation of neutral oxygen vacancies was 0.8 eV off."}, "notes": ["Charges from +1 to −1 were calculated, in a supercell of 54 atoms whose images lie 11.9 Å apart. There, at one mean-value k-point, away from Γ, VASP relaxed eleven defect structures with PBEsol, and then, with r²SCAN+rVV10, the best at each charge that the defect held. A relaxation stops, often at its first step in the second functional, once it is predicted to gain under 4 meV more in the first or 8 meV in the second, and that gain is counted. One that runs out of steps may have up to 50 meV left. The size correction (after Kumagai and Oba) uses a static permittivity of 9.8 to 11.4 by axis, from our DFT code's perturbation theory with r²SCAN. That functional gives this crystal a direct gap of only 0.40 eV, so the permittivity is a rough one, from a coarse k-mesh that avoids the points of high symmetry.", "Only the nearest neighbours are listed, so longer bonds may be left out.", "The remaining notes are on the crystal's structure and ground state.", "r²SCAN+rVV10 puts Cu's and Ag's filled d levels too high, so such a compound's gap is typically 0.6 to 1.1 eV too narrow, and can close."], "values": {"host_band_gap_eV": 0.92, "stable_charges": [1, 0], "transition_levels": [{"charges": "+1/0", "above_valence_band_eV": 0.9, "below_conduction_band_eV": 0.01, "kind": "shallow donor"}], "formation_energy_with_fermi_level_at_valence_band_top_eV": {"+1": 0.07, "0": 0.97, "-1": 2.67}, "formation_energy_with_fermi_level_in_mid_gap_eV": 0.53, "growth_for_these_energies": {"favours_the_defect": "most", "chemical_potentials_from_elements_at_0_K_eV": {"Si": -0.28, "Ga": -0.77}, "in_equilibrium_with": ["the phases into which the crystal would decompose, in its place", "elemental Ag", "solid AgGaSe₂ from the Materials Project", "solid AgGaSiSe₄ from our own calculations"]}}, "structure": {"cell": {"a": 3.963, "c": 18.236}, "sites": [["Ag", "2a", 0, 0, 0], ["Ga", "4e", 0, 0, 0.3273], ["As", "2c", 0, 0.5, 0.25], ["Se", "4f", 0, 0.5, 0.5946]], "relaxed_in": "r²SCAN+rVV10", "starting_structure": "a calculated one, made by putting other elements into a structure from the Materials Project or the Crystallography Open Database and relaxing it with the learned potential PET-OMat"}, "ground_state": {"method": "r²SCAN+rVV10", "program": "our DFT code", "energy_above_hull_meV_per_atom": 24, "magnetic_order": "none"}, "notes_on_the_results": {"notes": ["Aligned by the mean electrostatic potential, HSE06's valence-band top lies 0.29 eV below r²SCAN+rVV10's, and its conduction-band bottom 0.28 eV above r²SCAN+rVV10's, whose gap is 0.34 eV with the supercell's settings. Unless it is said below, a deep level stays put while those edges move, so its depth changes by that edge's shift.", "The level (+1/0) is shallow: no deeper state of its electron was found by a search that began in PBEsol, and a hydrogen-like model with a calculated band mass of 0.095 free-electron masses binds it by roughly 0.011 eV. No negative state was found to be stable in the gap (though the crossing (+1/−1) lies only 0.39 eV inside the conduction band).", "At a charge of +1, it has 2 Se at 2.33 Å and 2 As at 2.38 Å, where Ga had 2 As at 2.43 Å and 2 Se at 2.44 Å.", "At a charge of −1 it or the atoms near it can rearrange, but the best such structure that was found misses being stable by 0.78 eV where it comes nearest: it has 2 Se at 2.45 to 2.66 Å and 2 As at 2.49 Å, where Ga had 2 As at 2.43 Å and 2 Se at 2.44 Å, and lies 0.4 Å off the site.", "These energies put the crystal 24 meV per atom above its competing phases of other formulas, which is within the functional's error, so it is taken as level with them, which narrows the chemical potentials' range or fixes them."]}, "run_times": {"this_property": ["Our DFT code, r²SCAN single point, 2 runs (6 atoms): 11 s (256 k-points) and 16 s (64 k-points) on 4 vCPUs.", "Our DFT code, r²SCAN single point with band energies, 4 runs (6 atoms): from 9 s (243 k-points, bands at 3 k-points) to 15 s (243 k-points, bands at 87 k-points) on 4 vCPUs, summing to 43 s.", "Our DFT code, HSE06 single point, 2 runs (6 atoms, 147 k-points): 32 to 40 s each on 16 vCPUs (AMD EPYC).", "Our DFT code, r²SCAN DFPT permittivity and Born charges with their ground state (6 atoms, 64 k-points): 4.3 min on 4 vCPUs (AMD EPYC).", "Our DFT code, r²SCAN DFPT Γ-point phonons with their ground state (6 atoms, 64 k-points): 12 min on 4 vCPUs (AMD EPYC).", "pydefect, finite-size charge corrections, 15 runs: 2 to 3 s each on 4 vCPUs (AMD EPYC), summing to 37 s.", "Its runs, timed or not, include those on the perfect crystal, and any on an element, but not those behind its hull of competing phases."]}}